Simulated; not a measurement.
{"material": "amorphous SiO₂/largely crystalline HfO₂ with an oxide layer of Ta, at 3.6×10¹⁴ cations/cm²", "family": "thinner and thicker dipole layers between amorphous silica and largely crystalline hafnia", "design": {"dopant": "Ta", "codopant": null, "share": 50, "cations": 4}, "added_cations_1e14_per_cm2": {"Ta": 3.63}, "method": "Learned potentials made this structure. NEP89 quenched the two films, and PET-MAD relaxed them, and then, with every mass set to 25 u, melted the middle of the stack at 5000 K, held it at 3200 K for 4.5 ps, cooled it to 1400 K in 9 ps and then to 100 K, and relaxed it. r²SCAN at 500 eV (PAW, Γ point, dipole correction) then relaxed it for up to 12 steps, towards 0.12 eV/Å. Atoms tagged 0 stayed where the potentials put them, and those tagged 2 moved as one body. The undoped stacks' and crystalline oxides' values were calculated beforehand in the DFT code, with the same PAW files. A threshold shift is the vacuum step of a blank, which is the same stack with a layer of HfO₂, less this stack's. The blank's layer has as many cations as this one. What HSE06 adds to the blank is taken from a blank with eight. No cell was tested for whether bonds still join the silica to the hafnia.", "check_against_measurements": "At this dose the method failed its check. With La, Al and Y, mean shifts from the blank were 0.165 V off, where predicting no shift gives 0.166, though the three came out in the measured order. From the stack with no layer, which wasn't the check's zero, they were 0.05 V off. The measured values were interpolated or scaled from other doses, and the other elements and quantities are unchecked at this one. Measured with Ta alone, in other stacks: about +0.1 V from a cap of unknown dose (Sato et al., VLSI Symposium 2008).", "limits": "There is no silicon channel, gate metal or fixed charge, and the layer was put at the interface by hand. The potentials have no explicit long-range electrostatics. PET-MAD's energies favour large dipoles more than r²SCAN's do, so it probably exaggerates differences between layers. The slab's free faces can set its gap. The melt's height is fixed by an assumed volume for each oxide, which the added thickness mostly repeats.", "note": "This is one small glass. Its step scatters from glass to glass by 0.6 to 1.2 V, depending on the layer, so only the mean of many is a prediction. A state's shares are as the DFT code divides it among the atoms, and another division would give other shares.", "zero_of_the_shifts": "The blank only adds HfO₂ to HfO₂, which should shift nothing, yet its vacuum step lies 0.21 ± 0.05 V from that of the stack with no layer, for an unknown cause. So the zero of these shifts is unsure by about that much, and those from the blank were mostly more negative than the measured ones.", "threshold_shift_of_all_cells_V": {"mean": -0.264, "standard_error": 0.068, "cells": 128, "mean_from_the_stack_with_no_layer": -0.051}, "r2SCAN": {"vacuum_step_hafnia_less_silica_eV": -1.423, "slab_gap_eV": 3.897, "highest_filled_state_shares": {"O": 0.95, "Si": 0.04, "Hf": 0.0, "Ta": 0.0}, "lowest_empty_state_shares": {"O": 0.39, "Si": 0.0, "Hf": 0.6, "Ta": 0.0}, "threshold_shift_V": 0.151, "largest_force_left_eV_per_angstrom": 0.07, "dopants": {"Ta": {"effective_coordination_number": 4.86, "oxygen_bond_angstrom": 1.922, "share_of_its_oxygens_on_Si": 0.59, "share_of_its_oxygens_on_Hf": 0.29}}, "Si_O_Si_bridges": 41, "oxygens_on_one_Si": 14, "O_O_bonds": 0}, "structure_from_the_learned_potentials": {"cell_angstrom": [10.5, 10.5, 28.0], "elements": "O Si O O O Si Si Si Si O O Si O O O O Si O O O O O O Si O Si O O O O O Si O O O O Si O O Si O O Si O Si Si O O O Si Si Si Si O Si Si O Si O O O Si Si O O O O O O O O O O Hf O O O Hf Hf Hf O O O Hf O O O O Hf Hf Hf Hf O Hf Hf O O O O O Hf Hf O O O Hf Hf Hf O O O O O O O Hf O O O O O O O Hf O O Hf Hf Hf O O Hf O O O O Hf O O O O O O Hf O Ta Ta O O O O Ta O O O Ta O O", "tags": "10011101111111000001100011010111011110101011100001010001110100000111000122221112212121111111212211222121222122221112111221121212211122112211221211111111111111", "positions_angstrom": [[5.14, 7.723, 11.872], [4.524, 10.298, 5.774], [1.972, 4.996, 6.32], [3.305, 0.2, 9.581], [8.889, 8.953, 15.115], [4.178, 1.321, 10.381], [3.104, 3.962, 6.89], [4.233, 6.417, 11.683], [6.134, 8.582, 10.908], [1.076, 8.538, 10.344], [7.598, 4.304, 10.871], [3.2, 9.274, 14.184], [3.554, 1.274, 11.84], [9.681, 3.088, 12.302], [4.598, 0.019, 7.412], [3.506, 0.895, 5.11], [0.924, 6.164, 6.785], [7.426, 4.479, 6.167], [9.435, 8.549, 8.484], [3.378, 3.726, 14.579], [9.738, 6.897, 10.574], [1.912, 10.171, 6.715], [0.801, 6.593, 8.354], [9.848, 1.529, 6.118], [4.528, 8.535, 14.776], [8.12, 3.308, 12.071], [3.828, 8.836, 5.55], [7.671, 2.16, 9.343], [4.62, 3.964, 6.223], [3.989, 5.73, 13.116], [4.842, 5.387, 10.525], [0.03, 7.662, 9.384], [3.237, 8.404, 8.068], [5.677, 1.027, 9.939], [8.696, 2.381, 15.351], [7.391, 7.547, 10.888], [1.85, 7.983, 11.698], [7.57, 10.186, 7.367], [7.541, 1.788, 11.815], [2.565, 8.672, 6.594], [2.743, 9.017, 12.608], [9.697, 3.078, 6.524], [7.226, 0.81, 10.492], [6.675, 9.981, 11.446], [8.847, 9.877, 13.798], [2.15, 1.126, 5.993], [9.974, 0.565, 7.431], [9.91, 5.659, 6.401], [6.497, 2.114, 6.754], [4.495, 4.312, 9.41], [7.138, 0.727, 6.183], [8.756, 7.472, 11.758], [8.919, 4.444, 6.873], [8.658, 4.427, 8.491], [4.135, 9.626, 8.696], [7.578, 3.709, 9.385], [5.315, 8.823, 9.497], [3.453, 5.354, 14.617], [6.092, 4.233, 8.369], [3.384, 0.4, 14.465], [2.488, 2.455, 6.889], [8.942, 10.105, 8.249], [6.124, 3.7, 6.826], [1.508, 7.546, 6.111], [8.492, 1.073, 5.339], [8.923, 6.434, 13.04], [8.482, 10.482, 9.761], [2.826, 6.859, 11.045], [3.309, 4.565, 8.355], [6.03, 0.002, 5.238], [0.724, 1.404, 5.261], [4.093, 2.902, 9.982], [3.54, 2.677, 21.072], [5.29, 3.794, 21.353], [0.043, 5.204, 20.871], [5.283, 5.164, 22.822], [8.955, 6.656, 18.512], [6.824, 10.367, 18.695], [7.065, 5.587, 18.541], [7.042, 1.21, 22.462], [7.04, 10.454, 20.88], [8.743, 9.534, 18.992], [1.788, 10.414, 22.834], [5.475, 2.72, 17.618], [7.037, 7.928, 21.063], [5.301, 9.144, 19.323], [4.929, 0.94, 18.328], [0.149, 8.904, 17.312], [1.603, 7.684, 16.55], [3.525, 9.983, 18.711], [0.001, 5.359, 18.774], [1.547, 2.671, 17.433], [3.528, 5.204, 20.871], [8.764, 2.917, 17.292], [8.793, 3.792, 21.356], [8.786, 5.167, 22.823], [2.086, 0.868, 18.168], [5.33, 4.031, 19.245], [8.795, 10.415, 22.832], [5.29, 10.415, 22.836], [5.287, 9.045, 21.363], [3.534, 5.157, 18.716], [3.537, 10.453, 20.879], [7.439, 0.212, 13.993], [0.042, 2.677, 21.073], [3.533, 6.456, 22.456], [1.79, 3.795, 21.359], [0.205, 10.328, 18.725], [0.041, 10.455, 20.875], [0.036, 7.929, 21.066], [5.294, 2.357, 22.882], [1.782, 7.608, 22.886], [8.79, 4.13, 19.194], [7.123, 6.777, 16.776], [7.354, 1.722, 18.174], [3.541, 1.208, 22.462], [5.108, 6.419, 18.346], [1.769, 9.143, 19.34], [10.201, 6.836, 15.896], [1.792, 2.357, 22.89], [5.288, 7.605, 22.884], [10.492, 4.11, 17.223], [3.512, 3.527, 17.442], [7.035, 6.458, 22.452], [10.189, 1.642, 18.047], [7.032, 5.203, 20.867], [5.232, 7.646, 16.478], [8.788, 9.045, 21.359], [0.042, 1.206, 22.463], [3.485, 8.514, 17.298], [2.011, 6.097, 15.004], [8.643, 8.165, 16.908], [7.044, 2.678, 21.069], [8.783, 7.607, 22.883], [6.814, 9.234, 17.059], [1.711, 3.966, 19.25], [1.786, 9.045, 21.36], [3.535, 7.928, 21.072], [1.105, 2.204, 15.588], [1.845, 6.289, 18.134], [1.786, 5.165, 22.833], [8.791, 2.358, 22.889], [9.988, 0.557, 13.732], [0.036, 6.459, 22.456], [5.894, 2.08, 15.8], [0.004, 6.18, 14.126], [3.431, 2.033, 13.579], [0.923, 7.173, 12.77], [5.288, 2.249, 13.302], [7.43, 3.695, 13.473], [1.622, 2.406, 12.997], [0.04, 2.386, 13.96], [1.903, 8.873, 15.052], [9.029, 8.93, 12.472], [10.488, 4.391, 14.322], [6.904, 1.996, 14.254], [4.423, 5.93, 15.789], [7.039, 4.118, 17.223]]}, "structure_after_r2SCAN": {"cell_angstrom": [10.5, 10.5, 28.0], "elements": "O Si O O O Si Si Si Si O O Si O O O O Si O O O O O O Si O Si O O O O O Si O O O O Si O O Si O O Si O Si Si O O O Si Si Si Si O Si Si O Si O O O Si Si O O O O O O O O O O Hf O O O Hf Hf Hf O O O Hf O O O O Hf Hf Hf Hf O Hf Hf O O O O O Hf Hf O O O Hf Hf Hf O O O O O O O Hf O O O O O O O Hf O O Hf Hf Hf O O Hf O O O O Hf O O O O O O Hf O Ta Ta O O O O Ta O O O Ta O O", "tags": "10011101111111000001100011010111011110101011100001010001110100000111000122221112212121111111212211222121222122221112111221121212211122112211221211111111111111", "positions_angstrom": [[5.087, 7.711, 11.865], [4.524, 10.298, 5.774], [1.972, 4.996, 6.32], [3.248, 0.206, 9.505], [8.74, 8.805, 15.018], [4.137, 1.286, 10.336], [3.104, 3.962, 6.89], [4.194, 6.394, 11.653], [6.094, 8.519, 10.866], [0.998, 8.489, 10.346], [7.514, 4.302, 10.848], [3.078, 9.144, 14.148], [3.503, 1.096, 11.776], [9.571, 2.978, 12.167], [4.598, 0.019, 7.412], [3.506, 0.895, 5.11], [0.924, 6.164, 6.785], [7.426, 4.479, 6.167], [9.435, 8.549, 8.484], [3.181, 3.603, 14.418], [9.658, 6.79, 10.463], [1.912, 10.171, 6.715], [0.801, 6.593, 8.354], [9.848, 1.529, 6.118], [4.373, 8.332, 14.709], [8.016, 3.286, 12.032], [3.828, 8.836, 5.55], [7.608, 2.166, 9.346], [4.62, 3.964, 6.223], [3.944, 5.659, 13.062], [4.838, 5.387, 10.502], [-0.009, 7.629, 9.36], [3.237, 8.404, 8.068], [5.627, 0.95, 9.878], [8.564, 2.158, 15.14], [7.291, 7.421, 10.789], [1.764, 7.88, 11.663], [7.57, 10.186, 7.367], [7.4, 1.758, 11.797], [2.565, 8.672, 6.594], [2.629, 8.917, 12.578], [9.697, 3.078, 6.524], [7.182, 0.782, 10.439], [6.678, 9.914, 11.357], [8.704, 9.705, 13.684], [2.15, 1.126, 5.993], [9.974, 0.565, 7.431], [9.91, 5.659, 6.401], [6.497, 2.114, 6.754], [4.484, 4.296, 9.414], [7.138, 0.727, 6.183], [8.657, 7.295, 11.65], [8.919, 4.444, 6.873], [8.658, 4.427, 8.491], [4.135, 9.626, 8.696], [7.552, 3.715, 9.362], [5.283, 8.774, 9.47], [3.316, 5.215, 14.5], [6.092, 4.233, 8.369], [3.338, 0.258, 14.415], [2.488, 2.455, 6.889], [8.942, 10.105, 8.249], [6.124, 3.7, 6.826], [1.508, 7.546, 6.111], [8.492, 1.073, 5.339], [8.804, 6.194, 12.875], [8.495, 10.514, 9.752], [2.785, 6.803, 11.003], [3.309, 4.565, 8.355], [6.03, 0.002, 5.238], [0.724, 1.404, 5.261], [4.103, 2.891, 10.018], [3.333, 2.364, 20.85], [5.083, 3.481, 21.132], [-0.164, 4.891, 20.65], [5.076, 4.852, 22.601], [8.783, 6.361, 18.34], [6.621, 10.096, 18.491], [6.891, 5.291, 18.358], [6.836, 0.898, 22.241], [6.833, 10.141, 20.659], [8.538, 9.239, 18.775], [1.582, 10.101, 22.613], [5.291, 2.432, 17.398], [6.83, 7.615, 20.842], [5.103, 8.855, 19.104], [4.74, 0.651, 18.106], [-0.044, 8.622, 17.147], [1.449, 7.462, 16.399], [3.324, 9.723, 18.527], [-0.172, 5.07, 18.558], [1.366, 2.389, 17.242], [3.321, 4.892, 20.65], [8.576, 2.646, 17.093], [8.586, 3.479, 21.134], [8.58, 4.854, 22.602], [1.878, 0.581, 17.972], [5.128, 3.719, 19.035], [8.588, 10.102, 22.611], [5.083, 10.102, 22.614], [5.08, 8.732, 21.142], [3.365, 4.876, 18.484], [3.33, 10.14, 20.658], [7.298, 0.043, 13.846], [-0.165, 2.364, 20.852], [3.326, 6.143, 22.235], [1.583, 3.482, 21.138], [0.01, 10.056, 18.521], [-0.165, 10.142, 20.654], [-0.171, 7.616, 20.845], [5.087, 2.045, 22.661], [1.575, 7.295, 22.665], [8.602, 3.827, 18.982], [6.95, 6.505, 16.626], [7.164, 1.435, 17.952], [3.334, 0.895, 22.241], [4.954, 6.142, 18.242], [1.568, 8.857, 19.13], [10.016, 6.596, 15.721], [1.586, 2.044, 22.668], [5.081, 7.292, 22.663], [10.309, 3.826, 17.012], [3.326, 3.237, 17.23], [6.828, 6.145, 22.23], [9.998, 1.356, 17.814], [6.826, 4.89, 20.646], [5.08, 7.427, 16.392], [8.581, 8.732, 21.138], [-0.165, 0.893, 22.242], [3.298, 8.216, 17.173], [1.872, 5.964, 14.85], [8.468, 7.905, 16.757], [6.837, 2.366, 20.848], [8.576, 7.294, 22.662], [6.622, 8.964, 16.864], [1.519, 3.665, 19.037], [1.579, 8.732, 21.138], [3.328, 7.615, 20.851], [1.018, 1.952, 15.376], [1.657, 6.0, 17.944], [1.58, 4.852, 22.612], [8.584, 2.045, 22.668], [9.862, 0.362, 13.55], [-0.171, 6.146, 22.235], [5.714, 1.819, 15.584], [-0.118, 5.961, 13.969], [3.317, 1.884, 13.49], [0.811, 7.027, 12.665], [5.145, 2.239, 13.141], [7.326, 3.624, 13.438], [1.523, 2.187, 12.794], [-0.052, 2.173, 13.765], [1.761, 8.772, 15.003], [8.915, 8.724, 12.396], [10.453, 4.173, 14.169], [6.773, 1.845, 14.056], [4.231, 5.699, 15.746], [6.85, 3.842, 17.019]]}, "run_times": ["melt and quench of 2 cells with the learned potential PET-MAD, 64 runs (158 atoms): 1,997 to 5,531 s each on 4 vCPUs (AMD EPYC, Intel Xeon).", "r²SCAN relaxation, 128 runs (158 atoms): 118 to 1,079 s each on 16 vCPUs (AMD EPYC, Intel Xeon).", "HSE06 single point, 4 runs (158 atoms): 459 to 984 s each on 16 vCPUs (AMD EPYC, Intel Xeon)."]}